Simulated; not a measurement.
{"material": "amorphous SiO₂/largely crystalline HfO₂ with an oxide layer of 50% B and 50% Bi", "family": "dipole layers between amorphous silica and largely crystalline hafnia", "design": {"dopant": "Bi", "codopant": "B", "share": 50}, "added_cations_1e14_per_cm2": {"B": 3.63, "Bi": 3.63}, "method": "Learned potentials made this structure. NEP89 quenched the two films, and PET-MAD relaxed them, and then, with every mass set to 25 u, melted the middle of the stack at 5000 K, held it at 3200 K for 4.5 ps, cooled it to 1400 K in 9 ps and then to 100 K, and relaxed it. r²SCAN at 500 eV (PAW, Γ point, dipole correction) then relaxed it for up to 12 steps, towards 0.12 eV/Å. Atoms tagged 0 stayed where the potentials put them, and those tagged 2 moved as one body. The undoped stacks' and crystalline oxides' values were calculated beforehand in the DFT code, with the same PAW files. A threshold shift is the vacuum step of a blank, which is the same stack with a layer of HfO₂, less this stack's.", "check_against_measurements": "This method missed its check: for six elements, differences between mean shifts were 0.32 V off, where 0.25 was allowed and predicting no change gives 0.44. That supports a large change's direction, and not its size. The other quantities are unchecked. No measured shift was compared for B. No measured shift was compared for Bi.", "limits": "There is no silicon channel, gate metal or fixed charge, and the layer was put at the interface by hand. The potentials have no explicit long-range electrostatics. PET-MAD's energies favour large dipoles more than r²SCAN's do, so it probably exaggerates differences between layers. The slab's free faces can set its gap. The melt's height is fixed by an assumed volume for each oxide, which the added thickness mostly repeats.", "note": "This is one small glass. Its step scatters from glass to glass by 0.6 to 1.2 V, depending on the layer, so only the mean of many is a prediction. A state's shares are as the DFT code divides it among the atoms, and another division would give other shares.", "zero_of_the_shifts": "The blank only adds HfO₂ to HfO₂, which should shift nothing, yet its vacuum step lies 0.26 ± 0.05 V from that of the stack with no layer, for an unknown cause. So the zero of these shifts is unsure by about that much, and those from the blank were mostly more negative than the measured ones.", "threshold_shift_of_all_cells_V": {"mean": -0.601, "standard_error": 0.066, "cells": 128, "mean_from_the_stack_with_no_layer": -0.336}, "r2SCAN": {"vacuum_step_hafnia_less_silica_eV": -1.341, "slab_gap_eV": 3.333, "highest_filled_state_shares": {"O": 0.95, "Si": 0.02, "Hf": 0.01, "B": 0.01, "Bi": 0.01}, "lowest_empty_state_shares": {"O": 0.41, "Si": 0.0, "Hf": 0.06, "B": 0.0, "Bi": 0.52}, "threshold_shift_V": 0.424, "largest_force_left_eV_per_angstrom": 0.481, "dopants": {"B": {"effective_coordination_number": 3.22, "oxygen_bond_angstrom": 1.392, "share_of_its_oxygens_on_Si": 0.36, "share_of_its_oxygens_on_Hf": 0.27}, "Bi": {"effective_coordination_number": 3.17, "oxygen_bond_angstrom": 2.154, "share_of_its_oxygens_on_Si": 0.33, "share_of_its_oxygens_on_Hf": 0.5}}, "Si_O_Si_bridges": 43, "oxygens_on_one_Si": 10, "O_O_bonds": 0}, "structure_from_the_learned_potentials": {"cell_angstrom": [10.5, 10.5, 30.0], "elements": "O O O O O O O O O O Si O O Si O Si O Si Si Si O O Si O Si Si O O O O O O O O O Si Si Si Si O O O O Si Si Si Si O O O O O O Si O Si Si Si O Si Si O O O Si O O O O O O O O O Hf O O Hf O O O O Hf Hf O Hf Hf O O O O O O O Hf Hf Hf O O O Hf O O O O Hf O O O O O Hf Hf O O O O Hf O O O Hf Hf O O Hf Hf O O O Hf O Hf O O Hf Hf O Hf O Hf O O O O B O B O O O Bi B O O Bi O O O Bi O O B Bi", "tags": "11111101011001100110110011000111111010000000110010101101010001010100000021221212222211112112111112211221111222121222221121212211222221111121221111111111111111111111", "positions_angstrom": [[1.633, 6.362, 11.934], [3.5, 7.865, 12.999], [9.333, 10.079, 10.969], [1.407, 0.372, 10.173], [9.768, 5.542, 11.636], [0.045, 6.186, 14.155], [4.453, 9.65, 7.164], [9.698, 0.152, 13.378], [8.537, 1.467, 6.716], [8.086, 7.171, 10.712], [3.183, 6.392, 12.38], [7.376, 3.233, 5.403], [0.946, 4.693, 7.405], [3.942, 5.683, 15.082], [5.52, 0.356, 11.038], [6.876, 3.673, 9.326], [5.668, 2.308, 6.928], [4.491, 1.309, 11.982], [1.691, 1.919, 10.644], [7.638, 4.477, 6.444], [7.614, 4.603, 10.42], [7.011, 2.106, 9.774], [7.037, 1.801, 6.188], [3.736, 7.984, 9.223], [0.524, 1.196, 13.299], [10.44, 10.291, 9.848], [4.227, 7.091, 6.817], [0.634, 2.072, 6.996], [2.06, 8.692, 7.298], [7.734, 8.932, 12.663], [3.371, 5.322, 13.588], [4.063, 6.093, 11.033], [8.259, 8.927, 18.419], [0.594, 2.092, 11.885], [10.212, 8.112, 12.548], [10.15, 5.696, 7.428], [7.06, 7.663, 11.876], [1.544, 3.213, 7.734], [5.978, 0.838, 9.575], [6.539, 0.26, 5.811], [0.088, 8.867, 9.13], [5.784, 6.479, 8.793], [7.687, 3.846, 7.942], [4.573, 2.698, 8.054], [6.911, 5.498, 14.277], [4.842, 7.101, 10.014], [0.469, 8.68, 7.548], [9.09, 5.178, 6.303], [5.739, 8.001, 11.028], [5.279, 3.87, 8.968], [7.945, 6.064, 15.47], [10.352, 9.984, 6.772], [3.179, 1.975, 11.243], [9.269, 9.427, 12.416], [9.738, 0.863, 8.903], [0.172, 6.526, 12.567], [5.798, 6.813, 7.186], [8.785, 5.754, 10.368], [4.536, 1.378, 9.01], [9.944, 0.983, 7.302], [3.575, 8.362, 7.634], [6.813, 6.549, 13.038], [6.461, 5.6, 6.357], [0.303, 2.141, 14.579], [6.073, 9.755, 7.027], [5.403, 2.602, 12.356], [9.519, 5.755, 8.922], [6.605, 8.215, 6.875], [3.15, 3.108, 7.393], [6.627, 10.364, 8.443], [1.504, 2.949, 9.322], [10.481, 7.232, 7.031], [4.687, 1.251, 22.78], [9.902, 3.074, 20.576], [1.185, 7.972, 24.17], [1.182, 9.226, 22.586], [3.143, 5.056, 16.319], [6.434, 5.387, 23.069], [4.511, 3.028, 19.209], [1.187, 6.5, 22.782], [6.433, 4.013, 24.539], [8.181, 9.228, 22.587], [9.934, 5.389, 23.069], [4.687, 2.72, 24.171], [8.157, 0.991, 19.031], [1.154, 1.895, 20.504], [9.764, 10.189, 18.746], [7.604, 4.11, 13.92], [8.184, 6.503, 22.779], [8.321, 4.751, 18.876], [5.084, 0.274, 18.827], [1.188, 3.974, 22.59], [2.787, 5.951, 21.039], [6.549, 0.347, 21.008], [10.356, 4.609, 19.37], [1.298, 7.258, 20.652], [3.198, 3.939, 17.957], [2.936, 1.573, 24.597], [2.934, 4.014, 24.548], [9.94, 6.315, 17.068], [8.292, 1.913, 20.779], [9.93, 1.574, 24.597], [2.937, 6.824, 24.597], [6.602, 3.886, 17.27], [6.203, 5.543, 20.892], [0.08, 1.938, 16.521], [3.085, 1.168, 15.147], [6.434, 9.264, 24.545], [8.185, 1.256, 22.771], [4.685, 6.502, 22.778], [1.152, 6.194, 18.716], [9.932, 0.138, 23.07], [4.828, 1.482, 20.393], [6.433, 6.822, 24.596], [9.935, 6.824, 24.595], [4.691, 9.227, 22.584], [4.682, 3.975, 22.588], [2.934, 0.138, 23.069], [4.565, 5.501, 18.796], [9.954, 0.51, 20.939], [1.184, 1.251, 22.786], [4.59, 6.718, 20.401], [4.686, 7.972, 24.169], [10.359, 3.814, 17.483], [2.935, 9.265, 24.538], [8.185, 2.722, 24.166], [6.696, 9.693, 19.341], [6.543, 2.813, 20.521], [8.185, 3.98, 22.584], [6.439, 1.571, 24.594], [8.184, 7.972, 24.17], [9.933, 4.016, 24.541], [6.437, 0.135, 23.069], [2.091, 2.516, 16.831], [4.331, 2.615, 16.624], [8.5, 4.462, 16.834], [6.241, 4.361, 19.272], [3.061, 8.012, 19.636], [1.185, 2.724, 24.174], [10.169, 10.496, 16.83], [2.936, 5.386, 23.074], [9.93, 9.265, 24.542], [10.235, 5.986, 20.861], [2.934, 0.94, 20.886], [5.507, 5.273, 15.02], [3.039, 0.165, 14.077], [1.24, 7.771, 16.887], [3.501, 8.22, 14.342], [4.124, 0.314, 13.159], [6.543, 1.373, 14.644], [8.615, 2.539, 16.299], [9.596, 7.572, 15.391], [0.656, 6.758, 17.568], [3.134, 9.406, 14.818], [1.749, 3.608, 19.481], [2.392, 9.204, 18.054], [0.783, 1.18, 18.744], [5.836, 8.118, 19.898], [1.776, 0.234, 13.37], [7.349, 2.249, 12.974], [0.675, 8.849, 19.407], [3.871, 7.293, 15.29], [3.192, 2.039, 16.101], [6.446, 1.748, 16.616]]}, "structure_after_r2SCAN": {"cell_angstrom": [10.5, 10.5, 30.0], "elements": "O O O O O O O O O O Si O O Si O Si O Si Si Si O O Si O Si Si O O O O O O O O O Si Si Si Si O O O O Si Si Si Si O O O O O O Si O Si Si Si O Si Si O O O Si O O O O O O O O O Hf O O Hf O O O O Hf Hf O Hf Hf O O O O O O O Hf Hf Hf O O O Hf O O O O Hf O O O O O Hf Hf O O O O Hf O O O Hf Hf O O Hf Hf O O O Hf O Hf O O Hf Hf O Hf O Hf O O O O B O B O O O Bi B O O Bi O O O Bi O O B Bi", "tags": "11111101011001100110110011000111111010000000110010101101010001010100000021221212222211112112111112211221111222121222221121212211222221111121221111111111111111111111", "positions_angstrom": [[1.615, 6.31, 11.928], [3.502, 7.867, 12.853], [9.443, 10.114, 10.99], [1.514, 0.359, 10.049], [9.745, 5.53, 11.642], [0.005, 6.153, 14.161], [4.453, 9.65, 7.164], [9.826, 0.13, 13.374], [8.537, 1.467, 6.716], [8.119, 7.196, 10.644], [3.178, 6.37, 12.29], [7.376, 3.233, 5.403], [0.946, 4.693, 7.405], [4.172, 5.68, 14.91], [5.528, 0.432, 11.082], [6.876, 3.673, 9.326], [5.668, 2.308, 6.928], [4.612, 1.528, 12.006], [1.788, 1.895, 10.575], [7.638, 4.477, 6.444], [7.618, 4.606, 10.421], [7.032, 2.1, 9.746], [7.037, 1.801, 6.188], [3.736, 7.984, 9.223], [0.658, 1.134, 13.174], [10.505, 10.308, 9.824], [4.227, 7.091, 6.817], [0.634, 2.072, 6.996], [2.06, 8.692, 7.298], [7.789, 8.952, 12.61], [3.472, 5.326, 13.483], [4.042, 6.056, 10.946], [8.652, 8.714, 17.834], [0.648, 1.996, 11.76], [10.252, 8.09, 12.522], [10.15, 5.696, 7.428], [7.136, 7.663, 11.849], [1.544, 3.213, 7.734], [5.978, 0.838, 9.575], [6.539, 0.26, 5.811], [0.088, 8.867, 9.13], [5.784, 6.479, 8.793], [7.687, 3.846, 7.942], [4.573, 2.698, 8.054], [7.146, 5.543, 14.304], [4.848, 7.098, 10.004], [0.469, 8.68, 7.548], [9.09, 5.178, 6.303], [5.761, 7.949, 11.06], [5.279, 3.87, 8.968], [8.027, 6.134, 15.562], [10.352, 9.984, 6.772], [3.254, 2.05, 11.223], [9.341, 9.42, 12.416], [9.738, 0.863, 8.903], [0.165, 6.495, 12.596], [5.798, 6.813, 7.186], [8.796, 5.762, 10.359], [4.536, 1.378, 9.01], [9.944, 0.983, 7.302], [3.575, 8.362, 7.634], [7.036, 6.509, 13.001], [6.461, 5.6, 6.357], [0.536, 2.215, 14.34], [6.073, 9.755, 7.027], [5.615, 2.807, 12.178], [9.519, 5.755, 8.922], [6.605, 8.215, 6.875], [3.15, 3.108, 7.393], [6.627, 10.364, 8.443], [1.504, 2.949, 9.322], [10.481, 7.232, 7.031], [5.098, 0.955, 22.345], [10.201, 2.872, 20.072], [1.596, 7.676, 23.735], [1.593, 8.93, 22.152], [3.381, 5.104, 16.154], [6.845, 5.092, 22.635], [4.806, 2.882, 18.831], [1.598, 6.205, 22.347], [6.844, 3.717, 24.105], [8.592, 8.932, 22.152], [10.345, 5.094, 22.635], [5.098, 2.425, 23.737], [8.545, 0.687, 18.642], [1.513, 1.738, 20.141], [10.182, 9.933, 18.385], [7.965, 4.151, 14.096], [8.595, 6.208, 22.345], [8.609, 4.532, 18.395], [5.42, 0.067, 18.399], [1.599, 3.679, 22.155], [3.262, 5.701, 20.617], [6.911, 0.099, 20.559], [10.62, 4.461, 18.892], [1.76, 6.996, 20.243], [3.463, 4.038, 17.828], [3.347, 1.277, 24.162], [3.345, 3.718, 24.113], [10.328, 6.187, 17.007], [8.657, 1.662, 20.364], [10.341, 1.278, 24.162], [3.348, 6.529, 24.163], [6.92, 3.533, 16.856], [6.623, 5.304, 20.503], [0.57, 1.71, 16.245], [2.734, 0.974, 15.336], [6.845, 8.969, 24.11], [8.596, 0.96, 22.336], [5.096, 6.207, 22.343], [1.761, 5.85, 18.305], [10.343, -0.158, 22.636], [5.191, 1.288, 19.955], [6.844, 6.526, 24.162], [10.346, 6.528, 24.161], [5.102, 8.931, 22.15], [5.093, 3.68, 22.154], [3.345, -0.157, 22.635], [5.045, 5.42, 18.416], [10.348, 0.288, 20.531], [1.595, 0.955, 22.352], [5.073, 6.588, 20.06], [5.097, 7.676, 23.735], [10.653, 3.615, 17.04], [3.346, 8.969, 24.104], [8.596, 2.426, 23.731], [7.079, 9.521, 18.82], [6.925, 2.574, 20.056], [8.596, 3.684, 22.149], [6.85, 1.275, 24.16], [8.595, 7.677, 23.736], [10.344, 3.72, 24.106], [6.848, -0.16, 22.634], [2.41, 2.652, 16.763], [4.599, 2.478, 16.137], [8.801, 4.091, 16.316], [6.622, 4.157, 18.848], [3.506, 7.848, 19.289], [1.596, 2.428, 23.739], [10.676, 10.199, 16.498], [3.346, 5.09, 22.64], [10.341, 8.97, 24.107], [10.639, 5.794, 20.415], [3.31, 0.761, 20.473], [5.693, 5.151, 14.826], [3.11, 0.216, 14.076], [1.704, 7.529, 16.524], [3.754, 8.227, 14.16], [4.216, 0.839, 13.39], [6.963, 1.275, 14.145], [8.957, 2.118, 16.074], [9.685, 7.593, 15.549], [1.16, 6.518, 17.236], [3.502, 9.434, 14.669], [2.035, 3.471, 19.235], [2.793, 9.013, 17.644], [1.17, 0.971, 18.38], [6.368, 7.947, 19.573], [1.916, 0.148, 13.257], [7.63, 2.486, 12.685], [1.055, 8.545, 19.007], [4.271, 7.31, 15.057], [3.353, 1.999, 15.986], [6.679, 1.504, 16.141]]}, "run_times": ["melt and quench of 2 cells with the learned potential PET-MAD, 64 runs (164 atoms): 2,165 to 8,249 s each on 4 vCPUs (AMD EPYC, Intel Xeon).", "r²SCAN relaxation, 128 runs (164 atoms): 113 to 926 s each on 16 vCPUs (AMD EPYC, Intel Xeon).", "HSE06 single point, 4 runs (164 atoms): 850 to 1,168 s each on 16 vCPUs (Intel Xeon)."]}